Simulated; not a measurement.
{"formula": "InGa2AlO6", "space_group": "C2/c", "property": "refractive index and optical absorption", "method": {"name": "r²SCAN by independent particles, moved to HSE06's gap, without excitons, local fields, phonons or spin–orbit coupling", "program": "dft", "known_error": "In our tests on 54 crystals with direct gaps over 1.2 eV, it missed the refractive index measured below the gap by 3% on average, while Abbe numbers were about a quarter too high, and absorption near the edge was often only half the measured."}, "notes": ["The onsets share the error of HSE06's gap. In our tests on 31 oxides and halides of Zn, Cd, Ga, In, Ge, Sn or Sb, HSE06's gap was nearly always narrower than the measured one, by 0.55 eV on average.", "The remaining notes are on the crystal's structure and ground state.", "The gap in r²SCAN is typically 20 to 30% too narrow, by our tests."], "structure": {"cell": {"a": 9.428, "b": 8.991, "c": 5.25, "beta": 98.16}, "sites": [["In", "4e", 0, 0.0942, 0.25], ["Ga", "8f", 0.1839, 0.4078, 0.2956], ["Al", "4e", 0, 0.7224, 0.25], ["O", "8f", 0.1054, 0.2638, 0.0769], ["O", "8f", 0.1162, 0.102, 0.6391], ["O", "8f", 0.1315, 0.4135, 0.6269]], "relaxed_in": "r²SCAN", "starting_structure": "a calculated one from the Alexandria database"}, "values": {"refractive_index_at_long_wavelengths": 1.84, "electronic_permittivity": 3.4, "refractive_index_at_589_nm": 1.87, "refractive_index_at_589_nm_by_polarisation": {"along a": 1.85, "along b": 1.88, "perpendicular to the ab plane": 1.89}, "birefringence_at_long_wavelengths": 0.045, "birefringence_at_589_nm": 0.044, "abbe_number": 40, "onset_of_direct_absorption_at_1_per_μm_eV": 3.99, "onset_above_band_gap_eV": 0.15, "onset_of_direct_absorption_at_10_per_μm_eV": 5.35, "direct_absorption_at_589_nm_per_μm": 0, "efficiency_of_an_ideal_solar_cell_0.5_μm_thick_by_direct_absorption_percent": 0.1}, "ground_state": {"method": "r²SCAN", "program": "dft", "energy_above_hull_meV_per_atom": 38, "magnetic_order": "none"}, "notes_on_the_results": {"notes": ["Every transition is moved up by 1.10 eV, which makes the least direct gap 3.89 eV, as in HSE06. The band gap in HSE06 is 3.84 eV, and without phonons nothing is absorbed between the two.", "The transition across r²SCAN's least direct gap, at Γ, is allowed: its Kane energy 2|p|²/m is 1.53 eV, as a mean over polarisations.", "Some polarisation reaches 1 per μm at 3.90 eV, and at 4.52 eV all of them do, a spread of 0.62 eV. The first polarisation lies at 14° from a and the last along b, 90° apart."]}, "run_times": {"this_property": ["HSE06 single point with band energies (20 atoms, 54 k-points, bands at 1 k-point): 28 s on 16 vCPUs (AMD EPYC).", "r²SCAN single point with independent-particle optics, 2 runs (20 atoms, 90 k-points): 20 s (1 k-point for the optics, 30 empty bands) and 7.5 min (52 empty bands) on 4 vCPUs (AMD EPYC).", "Together these used 39 vCPU-minutes."]}}